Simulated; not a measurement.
{"formula": "Cs3AuO", "space_group": "P6_3/mmc", "property": "relaxed structure and formation energy", "method": {"name": "r²SCAN+rVV10", "program": "our DFT code", "known_error": "On compounds with a large volume per atom in our tests, it missed measured formation enthalpies by 0.06 eV per atom and volumes by 1.7% on average. Its competing phases and elements may have used one too. Put on one zero, their energies agreed within 0.13 meV per atom in nine of ten, but about one magnetic run in fifty ended in another state."}, "notes": ["A learned potential took the relaxation's first steps, and DFT finished it. No distortion of lower symmetry was looked for, except any that an order of spins or orbitals brings, so the crystal may be unstable against one.", "The values with spin–orbit coupling rest on a further run, with no atom moved. All the others leave it out. In our tests on six compounds, our DFT code and VASP differed by 0.01 eV per atom on average in the coupling's effect on the formation energy.", "The hull is built from a list of measured and predicted phases of these elements, in the same method. Most of those were relaxed by a learned potential and then loosely by DFT, which in a few left the potential's cell as it was.", "In our tests the cohesive energies of 22 transition metals missed by 0.4 eV per atom on average, and a compound carries its elements' errors in proportion.", "The formation energy is relative to bcc Cs, fcc Au and O₂ molecules.", "In our tests on compounds of Rh, Ir, Pd, Pt or Au with oxygen or a halogen, the gap in r²SCAN+rVV10 was typically 30 to 50% narrower than HSE06's, which may itself be too wide."], "caution": "Some of these results are doubtful; see the notes after them.", "structure": {"cell": {"a": 7.7, "c": 6.928}, "sites": [["Cs", "6h", 0.8376, 0.6752, 0.25], ["Au", "2c", "1/3", "2/3", 0.25], ["O", "2a", 0, 0, 0]], "relaxed_in": "r²SCAN+rVV10", "before_relaxation": {"source": "a measured one from the Crystallography Open Database", "space_group": "P6_3/mmc", "cell": {"a": 7.83, "c": 7.06}, "sites": [["Cs", "6h", 0.8402, 0.6804, 0.25], ["Au", "2c", "1/3", "2/3", 0.25], ["O", "2a", 0, 0, 0]]}}, "values": {"formation_energy_eV_per_atom": -0.871, "energy_above_hull_meV_per_atom": 0, "cohesive_energy_eV_per_atom": 2.67, "band_gap_eV": 1.65, "gap_is_direct": true, "least_direct_gap_eV": 1.65, "density_g_per_cm3": 5.71, "volume_Å3_per_atom": 35.57, "magnetic_order": "none", "formation_energy_with_spin_orbit_eV_per_atom": -0.846, "band_gap_with_spin_orbit_eV": 1.57, "least_direct_gap_with_spin_orbit_eV": 1.57, "dimensions_of_bonding": 3, "is_polar": false, "nearest_neighbours_Å": {"Cs–O": 2.77, "Cs–Au": 3.85}, "neighbours": {"Cs": "2 O at 2.77 Å (77° apart), 8 Cs (2 at 3.75, 2 at 3.95 and 4 at 4.09 Å) and 4 Au (2 at 3.85 and 2 at 4.15 Å)", "Au": "12 Cs (6 at 3.85 and 6 at 4.15 Å) [anticuboctahedron]", "O": "6 Cs at 2.77 Å [OCs₆ octahedron, angles 85 to 95°]"}, "lowest_mixture_of_other_formulas": [{"formula": "Cs6Au4O", "space_group": "P4/mnc", "share_of_atoms": 0.55, "formation_energy_eV_per_atom": -0.576, "structure_is_by_analogy": true}, {"formula": "Cs2O", "space_group": "R-3m", "share_of_atoms": 0.45, "formation_energy_eV_per_atom": -1.195, "structure_is_from": "the Materials Project"}], "energy_above_that_mixture_meV_per_atom": -16}, "measured": ["Measured at an unlisted temperature: a = 7.830 Å and c = 7.060 Å (Feldmann and Jansen, Zeitschrift für anorganische und allgemeine Chemie, 1995; COD 1510109). The relaxed volume is 5.1% smaller. In the measured cell, the relaxed fractional coordinates put every atom within 0.04 Å of its measured place.", "Measured: volume 37.49 Å³/atom (diffraction)."], "notes_on_the_results": {"notes": ["Its volume ends 5% smaller than in the measured structure from which it began, which is beyond the usual error.", "Learned potentials relaxed some other structures of this formula and put them higher, and DFT didn't calculate them. The nearest is in space group Pm-3m, and is estimated to lie about 80 meV per atom higher.", "The relaxed crystal is itself among the listed phases, one from the Materials Project, and the Materials Project or the COD lists a sample in its space group.", "No moments survive from a start with parallel spins.", "The band gap is direct, at M. The valence bands are as high at K, to within 0.01 eV."]}, "run_times": {"relaxation_and_ground_state": ["Our DFT code, r²SCAN+rVV10 single point, 2 runs (10 atoms): 9 s (3×3×3 k-mesh) and 17 s (36 k-points, spin-polarised) on 4 vCPUs (AMD EPYC).", "Our DFT code, r²SCAN+rVV10 relaxation (10 atoms, 36 k-points, 6 steps): 20 s on 4 vCPUs (AMD EPYC).", "Our DFT code, r²SCAN+rVV10 relaxation (10 atoms, 150 k-points, 2 steps): 8 s on 16 vCPUs (AMD EPYC).", "Our DFT code, r²SCAN+rVV10 single point with band energies, 2 runs (10 atoms, 36 k-points): 13 s (bands at 21 k-points) and 15 s (bands at 37 k-points) on 4 vCPUs (AMD EPYC).", "Our DFT code, r²SCAN+rVV10+SOC single point with band energies (10 atoms, 3×3×3 k-mesh, bands at 11 k-points): 12 s on 16 vCPUs (AMD EPYC).", "Together these used 10 vCPU-minutes."]}}